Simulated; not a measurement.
{"formula": "La4BiNSe2", "space_group": "Cmcm", "property": "optical response and colour of a metal", "method": {"name": "r²SCAN+rVV10", "program": "dft", "known_error": "In our tests on 21 metals, its reflectance near 633 nm missed the measured one by 4 percentage points in the median, but by 19 to 28 in copper, TiN and AuAl₂, and in an earlier test by 38 in VN."}, "notes": ["The spectrum is that of independent particles, without local fields or spin–orbit coupling. The free electrons' damping isn't calculated, but taken as 0.1 eV. The transitions between bands are smeared by 0.1 eV, and their lifetimes, which would smooth peaks and dips, are left out.", "A reflectance is a flat surface's at normal incidence, and the colour is that of its mirror reflection in daylight. They and ε are means over polarisations. The film is free-standing and has that mean ε, and the sunlight is AM1.5G. The sphere is far smaller than the wavelength, and a value for a range is a mean over photon energy.", "r²SCAN+rVV10 misplaces the f levels of La, so the transitions from or to them are unreliable.", "The lowest plasmon is taken as the first energy at which ε₁ rises through zero with an ε₂ under 2, or under 5 if that zero is sharp. The strongest peak of energy loss can lie far higher. Over 8 eV ε₁ often grazes zero, so the plasmon can be many eV wide, and another zero could have counted. Its energy hasn't been tested against measurement."], "structure": {"cell": {"a": 4.302, "b": 14.391, "c": 15.008}, "sites": [["La", "4a", 0, 0, 0], ["La", "4c", 0, 0.4192, 0.25], ["La", "8f", 0, 0.266, 0.6295], ["Bi", "4c", 0, 0.0999, 0.25], ["N", "4c", 0, 0.8317, 0.25], ["Se", "8f", 0, 0.3646, 0.0552]], "relaxed_in": "r²SCAN+rVV10", "starting_structure": "a calculated one from the Alexandria database"}, "values": {"unscreened_plasma_energy_of_free_electrons_eV": 2.06, "least_unscreened_plasma_energy_over_polarisations_eV": 1.34, "polarisation_of_plasmon_and_onset": "along a", "lowest_plasmon_eV": 11.7, "interband_onset_eV": null, "reflectance_percent": {"450 nm": 32, "550 nm": 30, "633 nm": 27, "650 nm": 27}, "permittivity_at_633_nm": {"ε1": 6.9, "ε2": 5.7}, "interband_ε2": {"0.5 eV": 38, "0.75 eV": 10, "1 eV": 8.3, "1.25 eV": 5.9, "1.5 eV": 4.3, "2 eV": 5.6, "3 eV": 8.3, "5 eV": 6.7}, "colour_CIELAB": {"L*": 61, "a*": -2, "b*": -3, "C*": 4}, "sunlight_absorbed_by_an_opaque_piece_percent": 65, "daylight_through_a_10_nm_film_percent": 51, "width_of_hyperbolic_range_eV": 0.0, "absorption_of_a_small_sphere_in_water_um2_per_um3": {"400 to 700 nm": 12, "700 to 1350 nm": 11}, "mean_interband_ε2_from_800_to_2500_nm": 10}, "ground_state": {"method": "r²SCAN+rVV10", "program": "dft", "energy_above_hull_meV_per_atom": 82, "magnetic_order": "none"}, "notes_on_the_results": {"notes": ["The free electrons' plasma energy is 2.06 eV (2.4 along a, 2.3 along b and 1.3 along c). The plasmon is given for light polarised along a, where the crystal conducts best. That polarisation's ε₁ first rises through zero at 1.28 eV, but with an ε₂ of 3.6 that is too damped to count as a plasmon. With such a loss a zero counts only if its width is under a fifth of its energy, and this one's width is 0.31 eV. The lowest zero that is sharp, or has little loss, is the plasmon at 11.70 eV.", "Up to 8 eV, the mean ε₂ of the transitions between bands has a local peak of 9.6 at 3.2 eV. For light polarised along a, the ε₂ of the transitions between bands is already over 1 at 0.3 eV, the lowest energy that is looked at, so no onset is given. A clear window, in which it stays under 1 just above the plasmon, is looked for only where the plasmon lies under 5 eV.", "At 633 nm, depending on the polarisation, it reflects 23% along a, 26% along b and 32% along c, a contrast of 9 points.", "Between 0.5 and 5 eV, a small sphere of it in water absorbs with its most prominent peak at 1.19 eV, where its cross-section for each volume is 17 μm² per μm³ and ε is −2.4 + 4.3i for the polarisation that absorbs most. By 5 eV that cross-section has risen further, to 43. The sphere's plasmon needs ε₁ near −3.5 and a small ε₂.", "From 0.62 eV to 1.28 eV, ε₁ is negative for one polarisation and positive for another, and that is the widest of several such stretches. But to count as hyperbolic it has to be larger in size than ε₂ in both, and no such range is 0.05 eV wide. Within that stretch it comes nearest at 0.88 eV, where ε is −11 + 10i along a, −6.2 + 6.6i along b and 8.8 + 11i along c."]}, "run_times": {"this_property": ["r²SCAN+rVV10 single point with independent-particle optics (16 atoms, 180 k-points, 320 bands, k·p interpolation between the k-points): 2.7 min on 16 vCPUs (Intel Xeon)."]}}